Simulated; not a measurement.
{"formula": "NbNiRuRh", "space_group": "Pmmm", "property": "optical response and colour of a metal", "method": {"name": "r²SCAN", "program": "dft", "known_error": "In our tests on 21 metals, its reflectance near 633 nm missed the measured one by 4 percentage points in the median, but by 19 to 28 in copper, TiN and AuAl₂, and in an earlier test by 38 in VN."}, "notes": ["The spectrum is that of independent particles, without local fields or spin–orbit coupling. The free electrons' damping isn't calculated, but taken as 0.1 eV. The transitions between bands are smeared by 0.1 eV, and their lifetimes, which would smooth peaks and dips, are left out.", "A reflectance is a flat surface's at normal incidence, and the colour is that of its mirror reflection in daylight. They and ε are means over polarisations. The film is free-standing and has that mean ε, and the sunlight is AM1.5G. The sphere is far smaller than the wavelength, and a value for a range is a mean over photon energy. The dip is the lowest clear local minimum from 390 to 750 nm, and its place is only rough.", "These are the figures of the magnetic order that is given, and can change much with that order. The plasma energy and colour can be far off if the moments are false.", "The lowest plasmon is taken as the first energy at which ε₁ rises through zero with an ε₂ under 2, or under 5 if that zero is sharp. The strongest peak of energy loss can lie far higher. Over 8 eV ε₁ often grazes zero, so the plasmon can be many eV wide, and another zero could have counted. Its energy hasn't been tested against measurement."], "caution": "The crystal's structure or ground state is in some doubt; see the notes after the results.", "structure": {"cell": {"a": 3.678, "b": 3.819, "c": 3.904}, "sites": [["Nb", "1a", 0, 0, 0], ["Ni", "1g", 0, 0.5, 0.5], ["Ru", "1f", 0.5, 0.5, 0], ["Rh", "1d", 0.5, 0, 0.5]], "relaxed_in": "r²SCAN", "starting_structure": "a calculated one from the Alexandria database"}, "values": {"unscreened_plasma_energy_of_free_electrons_eV": 5.26, "least_unscreened_plasma_energy_over_polarisations_eV": 4.51, "polarisation_of_plasmon_and_onset": "along c", "lowest_plasmon_eV": 9.64, "interband_onset_eV": null, "reflectance_percent": {"450 nm": 64, "550 nm": 66, "633 nm": 67, "650 nm": 66}, "permittivity_at_633_nm": {"ε1": 3.8, "ε2": 52}, "dip_in_reflectance": {"wavelength_nm": 410, "reflectance_percent": 62}, "interband_ε2": {"0.5 eV": 49, "0.75 eV": 43, "1 eV": 43, "1.25 eV": 41, "1.5 eV": 51, "2 eV": 51, "3 eV": 29, "5 eV": 8.8}, "colour_CIELAB": {"L*": 85, "a*": 0, "b*": 2, "C*": 2}, "sunlight_absorbed_by_an_opaque_piece_percent": 34, "daylight_through_a_10_nm_film_percent": 8, "width_of_hyperbolic_range_eV": 0.0, "absorption_of_a_small_sphere_in_water_um2_per_um3": {"400 to 700 nm": 7.3, "700 to 1350 nm": 2.7}, "mean_interband_ε2_from_800_to_2500_nm": 44}, "ground_state": {"method": "r²SCAN", "program": "dft", "energy_above_hull_meV_per_atom": 14, "magnetic_order": "ferromagnetic", "kind_of_order_is_decided_in_this_method": false}, "notes_on_the_results": {"notes": ["The free electrons' plasma energy is 5.26 eV (4.5 along a, 5.1 along b and 6.0 along c). The plasmon is given for light polarised along c, where the crystal conducts best. That polarisation's ε₁ first rises through zero at 1.16 eV, but with an ε₂ of 35 that is too damped to count as a plasmon. The lowest zero that is sharp, or has little loss, is the plasmon at 9.64 eV.", "Up to 8 eV, the mean ε₂ of the transitions between bands has a local peak of 51 at 1.9 eV. For light polarised along c, the ε₂ of the transitions between bands is already over 1 at 0.3 eV, the lowest energy that is looked at, so no onset is given. A clear window, in which it stays under 1 just above the plasmon, is looked for only where the plasmon lies under 5 eV.", "At 633 nm, depending on the polarisation, it reflects 67% along a, 69% along b and 63% along c, a contrast of 6 points.", "The absorption of a small sphere of it in water has no strong, clear peak between 0.5 and 5 eV, but rises to 40 μm² per μm³ by 5 eV. The sphere's plasmon needs ε₁ near −3.5 and a small ε₂.", "From 0.65 eV to 1.16 eV, ε₁ is negative for one polarisation and positive for another, and that is the widest of several such stretches. But to count as hyperbolic it has to be larger in size than ε₂ in both, and no such range is 0.05 eV wide. Within that stretch it comes nearest at 0.82 eV, where ε is 18 + 43i along a, 14 + 52i along b and −21 + 48i along c.", "The remaining notes are on the crystal's structure and ground state.", "The magnetic order is undecided, since the lowest states are too close to rank with confidence. DFT often gives a metal weak moments that the real one lacks, so this one's may not be real."]}, "run_times": {"this_property": ["r²SCAN single point with independent-particle optics (4 atoms, 3,744 k-points, 1,872-point k-mesh for the optics, 71 bands, k·p interpolation between the k-points, spin-polarised): 66 s on 16 vCPUs (AMD EPYC)."]}}